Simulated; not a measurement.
{"formula": "RbCdInI4", "space_group": "P2_1/m", "property": "Bader charges", "method": {"name": "r²SCAN+rVV10, with Bader's analysis of the density", "program": "our DFT code", "known_error": "In our tests on over 100 crystals, our DFT code's and VASP's mean charges of an element differed by 0.01 e in the median, and by about 0.3 e at most, in perchlorates, where our DFT code's match a calculation with all the electrons."}, "notes": ["A Bader charge is not an oxidation state: in a salt it's usually smaller, and in an alloy it also counts how the atoms share the space.", "Our own script averages the atoms' charges, and gives any maximum of the density on a bond between two like atoms of a non-metal or metalloid to those atoms.", "The values leave out spin–orbit coupling.", "The remaining notes are on the crystal's structure and ground state.", "The gap of a halide in r²SCAN+rVV10 is typically 25 to 35% too narrow, by our tests."], "values": {"mean_charges_e": {"Rb": 0.83, "Cd": 0.78, "In": 0.68, "I": -0.57}, "mean_basin_volumes_Å3": {"Rb": 30.0, "Cd": 22.4, "In": 32.8, "I": 52.1}}, "structure": {"cell": {"a": 8.021, "b": 8.066, "c": 9.548, "beta": 108.07}, "sites": [["Rb", "2e", 0.222, 0.25, 0.0537], ["Cd", "2e", 0.7668, 0.25, 0.2075], ["In", "2e", 0.2413, 0.25, 0.5601], ["I", "2e", 0.5706, 0.25, 0.3996], ["I", "2e", 0.5927, 0.25, 0.9055], ["I", "4f", -0.0151, 0.0091, 0.7242]], "relaxed_in": "r²SCAN+rVV10", "starting_structure": "a calculated one from the Alexandria database"}, "ground_state": {"method": "r²SCAN+rVV10", "program": "our DFT code", "energy_above_hull_meV_per_atom": 37, "magnetic_order": "none"}, "run_times": {"this_property": ["Our DFT code, r²SCAN+rVV10 single point with Bader charges (14 atoms, 72 k-points): 44 s on 16 vCPUs (Intel Xeon)."]}}